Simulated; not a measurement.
{"formula": "Ca5Zn3", "space_group": "I4/mcm", "property": "surface energy and work function", "of": {"face": "(1 0 1)", "termination": "half a plane of Ca, with Ca at 0.18 Å and Zn at 0.79 Å beneath it as cut"}, "method": {"name": "r²SCAN on a slab", "program": "dft", "known_error": "In our r²SCAN tests on four faces of Fe and Ni, work functions were 0.25 to 1.0 eV too low, and Fe's mean surface energy matched measurement; other magnets' are untested."}, "notes": ["The slab was started in the crystal's magnetic order, and no other was tried at the face.", "The surface stress is rough: in our test on one face of a metal, it went from 0.8 to 1.9 N/m with the mesh and the thickness.", "The cut leaves half of one plane on each side, and a face that ends in a whole plane can have very different values.", "The cut breaks 23.7 Ca–Ca (3.61 to 4.18 Å), 14.8 Ca–Zn (3.14 to 3.29 Å) and 1.5 Zn–Zn (2.49 Å) bonds per nm², for the two new faces together.", "The slab is bare and stoichiometric. A learned potential (PET-OMat) chose its cut and starting positions, from which r²SCAN relaxed it. A reconstruction may have been missed, and no other thickness was tried."], "caution": "The crystal's structure or ground state is in some doubt; see the notes after the results.", "values": {"surface_energy_J_per_m2": 0.69, "work_function_eV": 2.73, "tensile_surface_stress_averaged_over_directions_N_per_m": 0.6, "outer_atoms_move_out_from_slab_middle_A": {"Ca": -0.12}}, "structure": {"cell": {"a": 7.784, "c": 15.521}, "sites": [["Ca", "4c", 0, 0, 0], ["Ca", "16l", 0.1735, 0.6735, 0.1471], ["Zn", "4a", 0, 0, 0.25], ["Zn", "8h", 0.3868, 0.8868, 0]], "relaxed_in": "r²SCAN", "starting_structure": "a calculated one from the Materials Project", "slab": {"atoms": 64, "thickness_A": 13.9, "surface_cell": {"a": 9.51, "b": 14.55, "gamma": 102.5}}}, "ground_state": {"method": "r²SCAN", "program": "dft", "energy_above_hull_meV_per_atom": 0, "magnetic_order": "ferromagnetic"}, "notes_on_the_results": {"notes": ["Another cut of this face gives 0.7 J/m², as the mean of its two sides.", "The remaining notes are on the crystal's structure and ground state.", "DFT often gives a metal weak moments that the real one lacks, so this one's may not be real."]}, "run_times": {"this_property": ["The learned potential PET-OMat, first guess at the structure, which DFT may not use (16 atoms): 8 s on 4 vCPUs (Intel Xeon).", "The learned potential PET-OMat, screening and relaxations of candidate slabs, 3 runs (at most 96 atoms): from 53 s (1 face) to 3.2 min (13 faces) on 16 vCPUs (Intel Xeon), summing to 5.1 min.", "r²SCAN relaxation in a fixed cell, 9 runs (spin-polarised, cell with vacuum): from 2.6 min (32 atoms, 25 k-points, 5 steps) to 25 min (64 atoms, 12 k-points, 4 steps) on 16 vCPUs (AMD EPYC), summing to 78 min.", "r²SCAN single point, 11 runs (spin-polarised): from 2.7 min (16 atoms, 432 k-points) to 20 min (64 atoms, 24 k-points, cell with vacuum) on 16 vCPUs (AMD EPYC), summing to 1.7 h.", "Together these used 49 vCPU-hours.", "These runs were for 7 cuts of its faces together."]}}